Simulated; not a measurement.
{"formula": "Ca2PdPt2", "space_group": "Immm", "property": "electron–phonon coupling and superconductivity", "method": {"name": "Harmonic phonons and their coupling to the electrons by linear response in PBEsol, with spin–orbit coupling, and then the isotropic Eliashberg equations, with an assumed μ* of 0.13, the conventional value (arXiv:cond-mat/9604124), which we take at the phonons' root mean square energy", "program": "dft", "known_error": "In our tests on 11 heavy superconductors it gave 0.4 to 3.4 times the measured transition temperatures, and typically 0.8 times."}, "notes": ["The mesh of phonons stands for a supercell 12 Å wide. The electrons' smearing of 0.4 eV, with which the phonons were calculated, can hide a weak charge-density wave. For the sums over the Fermi surface, the phonons and their coupling were interpolated onto a much denser mesh.", "A transition temperature of zero means that none was found down to 0.1 K.", "It's in PBEsol since we don't run r²SCAN's linear response with spin–orbit coupling."], "caution": "Some of these results are doubtful; see the notes after them.", "structure": {"cell": {"a": 4.529, "b": 5.43, "c": 8.485}, "sites": [["Ca", "4i", 0, 0, 0.3029], ["Pd", "2b", 0, 0.5, 0.5], ["Pt", "4g", 0, 0.2588, 0]], "relaxed_in": "r²SCAN", "starting_structure": "a calculated one from the Alexandria database"}, "values": {"electron_phonon_coupling_lambda": 0.2, "lambda_by_the_element_that_moves": {"Ca": 0.04, "Pd": 0.05, "Pt": 0.11}, "three_lowest_branches_share_of_lambda_percent": 36, "most_strongly_coupled_share_of_the_zone_that_gives_half_of_lambda_percent": 31, "superconducting_temperature_K": 0.0, "superconducting_temperature_at_other_mu_star_K": {"0.10": 0, "0.16": 0}, "superconducting_temperature_anisotropic_K": 0.0, "sommerfeld_coefficient_with_phonon_enhancement_mJ_per_K2_per_mol_of_formula_units": 5.0, "states_of_both_spins_at_fermi_level_per_eV_per_atom": 0.35, "plasma_energy_eV": 3.3, "root_mean_square_fermi_speed_1e6_m_per_s": 0.5, "coupling_weighted_logarithmic_mean_phonon_energy_meV": 12, "coupling_weighted_root_mean_square_phonon_energy_meV": 15, "lambda_times_mean_square_phonon_energy_meV2": 42, "phonon_energy_below_which_half_of_lambda_lies_meV": 11, "highest_phonon_energy_meV": 30}, "ground_state": {"method": "r²SCAN", "program": "dft", "energy_above_hull_meV_per_atom": 3, "magnetic_order": "none"}, "notes_on_the_results": {"notes": ["The values aren't for the structure given, but for the one to which it relaxes again in PBEsol without spin–orbit coupling, where its volume is 2.1% smaller.", "With an eighth of the points on the mesh for the Fermi surface, λ comes out within 1%. The density of states on the mesh for the Fermi surface is 4% above the converged one, so λ is probably about as much too high. The figure that is given for the states at the Fermi level is the converged one, and not the mesh's. The phonons' own mesh wasn't refined. At q = (0, 0.5, 0.5) and q = (0.5, 0, 0.5) in the reciprocal axes of the cell that is given, where a distortion would double the primitive cell, the phonons are merely interpolated, so an instability there could be missed."]}, "run_times": {"this_property": ["PBEsol single point, 2 runs (5 atoms): 8 s (5×5×5 k-mesh) and 17 s (864 k-points) on 4 vCPUs (Intel Xeon).", "PBEsol relaxation (5 atoms, 384 k-points, 6 steps): 16 s on 4 vCPUs (Intel Xeon).", "PBEsol+SOC DFPT electron–phonon coupling with its ground state, Boltzmann resistivity and Eliashberg equations (5 atoms, 432 k-points, 16-point q-mesh, 8,192-point fine k- and q-mesh): 4.0 h on 60 vCPUs (Intel Xeon).", "Together these used 243 vCPU-hours."]}}